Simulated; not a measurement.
{"formula": "NaV6O11", "space_group": "Cmc2_1", "property": "orbital make-up of the electronic states", "method": {"name": "r²SCAN+U (U = 1 eV on V), with Löwdin's projections of the states", "program": "our DFT code", "known_error": "In our tests on eleven compounds of Cr to Ni, VASP's U, which acts on other orbitals than our DFT code's, gave the d states 1 to 9 points more of the valence edge, in one made the lowest empty state another band's, and moved the d states' centre up by up to 0.4 eV and the anion's p down by up to 0.6 in the five where those were compared, while another choice of orbitals often changes a share by 10 to 60% of itself."}, "notes": ["Our DFT code projects the states on free atoms' orbitals, made orthogonal by Löwdin's method, and our own script averages over energy, so counts and shares are approximate.", "A shell's centre is the mean energy of the middle 80% of its filled states, over all its element's atoms, and its marks are the means around their 10% and 90% points. Its count includes its share of the bonds, so a formally empty shell has one too.", "What a shell has below the lowest energy that is counted, as in the 2s bands of N, O and F, is left out, so its count can be short.", "Energies are from the valence-band top, and states are counted down to −12 eV. A shell may have gaps between its marks, so its centre is a mean and needn't be a level. Weight in a distant band can pull a mark far out, and the centre too.", "The U lowers the filled states of the shell that it acts on and raises the empty ones, so these figures depend on its size.", "The shares of the highest filled and the lowest empty state are means over any states that are degenerate with them. Those within 0.3 eV can differ, since a flatter band nearby can outweigh that state.", "The rest of the states lies in shells that aren't named, such as most elements' outer s, or in no orbital, as between the atoms. Most metals' empty p shells aren't projected on, so their neighbours' counts and shares take in part of that weight.", "The remaining notes are on the crystal's structure and ground state.", "In our tests on oxides, the gap in r²SCAN with a U missed measured ones by 0.5 eV on average, and was about as often too wide as too narrow.", "r²SCAN+U can choose the wrong magnetic order, or give one to a crystal that really has none."], "caution": "The crystal's structure or ground state is in some doubt; see the notes after the results.", "values": {"filled_shells": {"V 3d": {"electrons_per_atom": 3.0, "centre_eV": -3.38, "lower_mark_eV": -6.5, "upper_mark_eV": -0.4}, "O 2p": {"electrons_per_atom": 5.0, "centre_eV": -4.59, "lower_mark_eV": -6.5, "upper_mark_eV": -2.7}}, "shares_within_0.3_eV_of_the_valence_band_top_percent": {"V 3d": 75, "O 2p": 23, "the rest": 2}, "shares_within_0.3_eV_of_the_conduction_band_bottom_percent": {"V 3d": 84, "O 2p": 14, "the rest": 2}, "shares_of_the_highest_filled_state_percent": {"V 3d": 70, "O 2p": 28, "the rest": 2}, "shares_of_the_lowest_empty_state_percent": {"V 3d": 88, "O 2p": 10, "the rest": 2}, "other_spins_edge_below_the_valence_band_top_eV": 2.19, "other_spins_edge_above_the_conduction_band_bottom_eV": 0.75, "top_and_bottom_have_opposite_spins": false}, "structure": {"cell": {"a": 5.7, "b": 10.143, "c": 13.044}, "sites": [["Na", "4a", 0, 0.157, 0.0069], ["V", "4a", 0, 0.0063, 0.2634], ["V", "4a", 0, 0.1682, 0.5142], ["V", "4a", 0, 0.5021, 0.9104], ["V", "4a", 0, 0.5021, 0.6178], ["V", "8b", 0.2592, 0.2534, 0.2655], ["O", "4a", 0, 0.1582, 0.6755], ["O", "4a", 0, 0.165, 0.3528], ["O", "4a", 0, 0.3276, 0.8471], ["O", "4a", 0, 0.3196, 0.1879], ["O", "4a", 0, 0.339, 0.5173], ["O", "8b", 0.2309, 0.4297, 0.0159], ["O", "8b", 0.2342, 0.0862, 0.8446], ["O", "8b", 0.2477, 0.0832, 0.1905]], "relaxed_in": "r²SCAN+U (U = 1 eV on V)", "starting_structure": "a calculated one from the Materials Project"}, "ground_state": {"method": "r²SCAN+U", "program": "our DFT code", "energy_above_hull_meV_per_atom": 27, "magnetic_order": "ferromagnetic"}, "notes_on_the_results": {"notes": ["The remaining notes are on the crystal's structure and ground state.", "The electrons with a U may settle in several states, and this is the lowest that a search found in this cell."]}, "run_times": {"this_property": ["Our DFT code, r²SCAN+U single point with density of states (36 atoms, 108 k-points, 605-point k-mesh for the density of states, spin-polarised): 6.1 min on 16 vCPUs (AMD EPYC)."]}}